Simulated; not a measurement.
{"fragment": "Ni(CH2CHCH2)2", "formula": "NiC6H10", "face": "δ-Ni₂Si(100)", "about": "Part of a network of reactions for the thermal atomic layer deposition of Ni2Si on itself. The slab was cut from the crystal at rev-vdW-DF2's lattice (a = 5.016, b = 3.715, c = 7.040 Å), and is 6.9 Å thick, with its lowest 44% of atoms held and Ni outermost. In rev-vdW-DF2 it had the lowest surface energy, by only 1 to 3%, of 57 endings of 9 low-index faces that aren't polar, each in its smallest cell, at chemical potentials midway between those of the film's equilibria with its two neighbouring solids. In rev-vdW-DF2's tests of this slab with Cl, CO and an adatom, a finer k-mesh than the energies' moved an energy of adsorption by up to 0.007 eV (0.5%), a wider cell (where the site was the same) by 0.009 eV (0.7%), and more held layers by 0.07 eV (5.0%), where the percentages are of those energies' mean size. The film is taken to be this form of the crystal, though it may grow in another, or be amorphous.", "method": "Plane-wave PAW DFT. rev-vdW-DF2 made the structures and vibrations, from starts that learned potentials proposed, and r²SCAN+rVV10, optB88-vdW and RPBE are single points on those structures. optB88-vdW is close kin to rev-vdW-DF2, so their agreement shows little, and RPBE has no dispersion, so it binds large fragments too weakly. A star marks what is adsorbed. Each fragment is alone in its cell on a clean face, where a film that grows is crowded and rough. Energies are electronic, with no zero-point energy unless they say so. The slab is Ni48Si24, with its lowest 32 atoms held, in a cell of 1.05 nm² by 25 Å, with a dipole correction. Its k-mesh is 2×2 shifted for structures and 3×3 for energies, which are extrapolated from a Gaussian smearing of 0.2 eV. Each energy had a search for lower electronic states. rev-vdW-DF2's also tested for a magnet, and the other methods have spin only where it found one. Free molecules and solids were relaxed in rev-vdW-DF2 too, in cells and meshes of their own, and each method has one cutoff for them and the slab. Atoms count as bonded within 1.22 times the sum of their covalent radii plus 0.1 Å, and hollows of different stacking aren't told apart. Wavenumbers are with the slab held still, so by the reduced mass the stretch of a bond to one of its atoms is too low, by up to about half where that atom is much the lighter.", "search": "The learned potential PET-MAD relaxed 112 starts, which were made by bringing the free molecule down onto the face, and as that could put its centre on the slab, 72 more that were docked. It then tried 96 changes to the lowest. Another learned potential relaxed 144 more starts. DFT relaxed 7 of the proposed structures. Its state came from none of those searches' starts, but from a second search or a saddle's descent.", "known_errors": ["Against 9 binding energies of H, O and small molecules on Ru, Rh and Ir, derived from measurements, the mean absolute error was 0.33 eV (29% of the mean size) in rev-vdW-DF2, 0.49 (43%) in r²SCAN+rVV10, 0.33 (29%) in optB88-vdW and 0.29 (25%) in RPBE. In rev-vdW-DF2, all of them were too strong. RPBE's error is mostly that of NH₃ and two alkanes, which it binds too weakly or not at all. In rev-vdW-DF2, 7 differences between them of over 0.2 eV (0.61 on average) were 25% off, and 100% had the right sign. So rev-vdW-DF2 missed our pass mark (0.2 eV and 25%, with differences under 50% off and 85% right in sign). Trends between faces are barely tested. No measured case had a halogen, a precursor or a large ligand, or was on Mo or a compound.", "In all 26 whole reactions that were checked against tabulated enthalpies (of metal halides, carbonyls and RuO₄), all four methods put the way from the gaseous precursor to the film too far uphill, by a mean 1.6 to 1.9 eV a molecule (47% to 57% of the mean size). Their spread doesn't show this error, and how it's shared among the steps is unknown.", "A random 75 early fragments were searched again, about three times as hard and from another seed. In rev-vdW-DF2 that found a state over 0.1 eV lower (3% of a mean formation energy) in 6 of them, by at most 0.8 eV. The larger ones among them had had about 50 to 65 starts on PET-MAD, where later ones have 112."], "first_starts_that_became_something_else_on_PET-MAD": {"Ni(CH2CHCH2)* + CH2CHCH2*": 1}, "adsorption_energy_eV": {"reaction": "Ni(CH2CHCH2)2(g) → Ni(CH2CHCH2)2*", "rev-vdW-DF2": -3.05, "r²SCAN+rVV10": -3.36, "optB88-vdW": -2.93, "RPBE": -1.37, "range": "1.99 eV, 74% of their mean size (0.43 eV without RPBE)", "signs": "agree"}, "formation_energy_eV": {"reaction": "Ni(solid) + 6 CH4(g) → Ni(CH2CHCH2)2* + 7 H2(g)", "rev-vdW-DF2": 4.27, "r²SCAN+rVV10": 4.7, "optB88-vdW": 4.34, "RPBE": 6.39, "range": "2.12 eV, 43% of their mean size (0.43 eV without RPBE)", "signs": "agree"}, "desorption": {"about": "Whole, by detailed balance with an ideal gas, assuming that every collision sticks with no barrier, on 15 sites a nm². It may react sooner. The adsorbate's atoms vibrate harmonically on a rigid slab, with imaginary modes and those under 50 cm⁻¹ raised to that, which understates the entropy of what is loosely bound.", "°C": [200, 300, 400], "rev-vdW-DF2_zero_point_change_on_adsorbing_eV": -0.03, "free_energy_of_adsorption_at_10_Pa_eV": {"rev-vdW-DF2": [-1.68, -1.4, -1.11], "r²SCAN+rVV10": [-2.0, -1.72, -1.43], "optB88-vdW": [-1.56, -1.28, -0.99], "RPBE": [0.0, 0.28, 0.57]}, "log10_rate_constant_per_s": {"rev-vdW-DF2": [-14.1, -8.5, -4.6], "r²SCAN+rVV10": [-17.5, -11.3, -7.0], "optB88-vdW": [-12.8, -7.4, -3.7], "RPBE": [3.8, 6.3, 8.0], "range": [21.3, 17.6, 15.0], "range_without_RPBE": [4.7, 3.9, 3.3]}}, "in_rev-vdW-DF2": {"bonded": "Ni to 3 Ni and 2 Si; C to 1 Ni (×4); C to 2 Ni; H to 1 Ni", "bonds_to_the_slab_Å": {"Ni1–Si(s)": [2.25, 2.35], "Ni1–Ni(s)": [2.49, 2.69, 2.77], "C5–Ni(s)": [2.15], "C7–Ni(s)": [2.09, 2.22], "C10–Ni(s)": [2.04], "C13–Ni(s)": [2.18], "C15–Ni(s)": [2.21], "H17–Ni(s)": [1.77]}, "own_bonds_Å": {"Ni1–C2": 2.06, "C2–C5": 1.43, "C5–C7": 1.45, "C10–C13": 1.41, "Ni1–C15": 2.08, "C13–C15": 1.47, "C15–H17": 1.15}, "bader_charge_e": -0.53, "bader_charges_e": {"Ni1": 0.15, "C2": -0.15, "C5": -0.09, "C7": -0.22, "C10": -0.14, "C13": -0.09, "C15": -0.22}, "work_function_eV": {"clean": 4.95, "with_it": 4.15}, "d_band_centre_of_the_bonded_atoms_when_clean_eV": -1.54, "largest_move_of_a_slab_atom_Å": 0.64, "wavenumbers_cm-1": "84 88 116 126 138 160 171 193 223 287 301 345 370 424 438 455 461 673 687 711 728 830 848 885 893 916 922 952 956 965 1089 1172 1185 1201 1214 1352 1364 1380 1395 1442 1449 2453 2882 2978 3003 3010 3015 3039 3045 3058 3098", "poses_and_their_eV_above_it_on_the_structures_mesh": [["Ni to 3 Ni and 2 Si; C to 1 Ni (×4); C to 2 Ni; H to 1 Ni", 0.0], ["Ni to 1 Ni and 2 Si; C to 1 Ni (×4); H to 1 Ni; C to 2 Ni", 0.17], ["Ni to 4 Ni and 1 Si; C to 1 Ni (×5)", 0.44], ["Ni to 2 Ni and 1 Si; C to 1 Ni (×5)", 0.5], ["Ni to 3 Ni and 1 Si; C to 1 Ni (×5)", 0.53], ["Ni to 3 Ni and 2 Si; C to 1 Ni (×4)", 0.55], ["Ni to 4 Ni and 1 Si; C to 1 Ni (×4); H to 1 Ni", 0.66]], "structure_Å": "Ni1 0.00 0.00 0.60; C2 -0.89 -1.03 2.15; H3 -0.27 -0.68 2.98; H4 -0.83 -2.12 1.99; C5 -2.19 -0.45 2.04; H6 -2.30 0.58 2.39; C7 -3.43 -1.16 1.77; H8 -3.40 -2.24 2.01; H9 -4.32 -0.65 2.13; C10 3.35 1.30 1.93; H11 4.19 0.78 2.39; H12 3.47 2.39 1.86; C13 2.07 0.75 2.08; H14 1.99 -0.22 2.57; C15 0.80 1.46 1.84; H16 0.06 1.37 2.65; H17 1.01 2.58 1.72; Ni(s) -0.82 -0.91 -1.80; Ni(s) 1.02 0.87 -1.50; Si(s) 1.51 -1.28 -0.67; Si(s) -1.27 1.28 -0.74; Ni(s) 0.39 2.69 0.06; Ni(s) -2.70 -0.42 -0.05; Ni(s) -4.44 -2.21 0.09; Ni(s) 2.97 0.45 0.12"}, "run_times": ["a search for a fragment's poses with the learned potential PET-MAD (89 atoms): 1,311 s on 16 vCPUs (AMD EPYC).", "relaxations with a learned potential, and not DFT (89 atoms): 24 s on one shared H100.", "rev-vdW-DF2 relaxation of a slab, 8 runs (72 to 89 atoms): 23 to 333 s each on 16 vCPUs (AMD EPYC).", "rev-vdW-DF2 single point on a slab, with a search for lower electronic states, 3 runs (72 to 89 atoms): 17 to 411 s each on 16 vCPUs (AMD EPYC, Intel Xeon).", "r²SCAN+rVV10 single point on a slab, with a search for lower electronic states, 2 runs (72 to 89 atoms): 100 to 568 s each on 16 vCPUs (AMD EPYC, Intel Xeon).", "optB88-vdW single point on a slab, with a search for lower electronic states, 2 runs (72 to 89 atoms): 37 to 56 s each on 16 vCPUs (AMD EPYC).", "RPBE single point on a slab, with a search for lower electronic states, 2 runs (72 to 89 atoms): 30 to 38 s each on 16 vCPUs (AMD EPYC).", "rev-vdW-DF2 force constants of an adsorbate by finite differences in the DFT code, 3 runs (89 atoms): 483 to 1,818 s each on 16 vCPUs (AMD EPYC, Intel Xeon)."]}